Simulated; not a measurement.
{"formula": "Sr2AgIn4Al3", "space_group": "P-4m2", "property": "optical response and colour of a metal", "method": {"name": "r²SCAN", "program": "dft", "known_error": "In our tests on 21 metals, its reflectance near 633 nm missed the measured one by 4 percentage points in the median, but by 19 to 28 in copper, TiN and AuAl₂, and in an earlier test by 38 in VN."}, "notes": ["The spectrum is that of independent particles, without local fields or spin–orbit coupling. The free electrons' damping isn't calculated, but taken as 0.1 eV. The transitions between bands are smeared by 0.1 eV, and their lifetimes, which would smooth peaks and dips, are left out.", "A reflectance is a flat surface's at normal incidence, and the colour is that of its mirror reflection in daylight. They and ε are means over polarisations. The film is free-standing and has that mean ε, and the sunlight is AM1.5G. The sphere is far smaller than the wavelength, and a value for a range is a mean over photon energy.", "The lowest plasmon is taken as the first energy at which ε₁ rises through zero with an ε₂ under 2, or under 5 if that zero is sharp. The strongest peak of energy loss can lie far higher. Over 8 eV ε₁ often grazes zero, so the plasmon can be many eV wide, and another zero could have counted. Its energy hasn't been tested against measurement."], "structure": {"cell": {"a": 4.619, "c": 11.811}, "sites": [["Sr", "2g", 0, 0.5, 0.2457], ["Ag", "1a", 0, 0, 0], ["In", "1c", 0.5, 0.5, 0.5], ["In", "1d", 0, 0, 0.5], ["In", "2g", 0, 0.5, 0.8669], ["Al", "1b", 0.5, 0.5, 0], ["Al", "2g", 0, 0.5, 0.6394]], "relaxed_in": "r²SCAN", "starting_structure": "a calculated one from the Alexandria database"}, "values": {"unscreened_plasma_energy_of_free_electrons_eV": 4.32, "least_unscreened_plasma_energy_over_polarisations_eV": 2.26, "polarisation_of_plasmon_and_onset": "across c", "lowest_plasmon_eV": 11.57, "interband_onset_eV": null, "reflectance_percent": {"450 nm": 62, "550 nm": 61, "633 nm": 56, "650 nm": 56}, "permittivity_at_633_nm": {"ε1": 3.4, "ε2": 26}, "interband_ε2": {"0.5 eV": 32, "0.75 eV": 30, "1 eV": 25, "1.25 eV": 23, "1.5 eV": 26, "2 eV": 27, "3 eV": 16, "5 eV": 4.1}, "colour_CIELAB": {"L*": 82, "a*": -1, "b*": -3, "C*": 3}, "sunlight_absorbed_by_an_opaque_piece_percent": 39, "daylight_through_a_10_nm_film_percent": 16, "width_of_hyperbolic_range_eV": 0.0, "absorption_of_a_small_sphere_in_water_um2_per_um3": {"400 to 700 nm": 11, "700 to 1350 nm": 5.2}, "mean_interband_ε2_from_800_to_2500_nm": 27}, "ground_state": {"method": "r²SCAN", "program": "dft", "energy_above_hull_meV_per_atom": 53, "magnetic_order": "none"}, "notes_on_the_results": {"notes": ["The free electrons' plasma energy is 4.32 eV (5.0 across c and 2.3 along c). The plasmon is given for light polarised across c, where the crystal conducts best. That polarisation's ε₁ first rises through zero at 1.29 eV, but with an ε₂ of 18 that is too damped to count as a plasmon. The lowest zero that is sharp, or has little loss, is the plasmon at 11.57 eV.", "For light polarised across c, the ε₂ of the transitions between bands is already over 1 at 0.3 eV, the lowest energy that is looked at, so no onset is given. A clear window, in which it stays under 1 just above the plasmon, is looked for only where the plasmon lies under 5 eV.", "Between 0.5 and 5 eV, a small sphere of it in water absorbs with its most prominent peak at 1.31 eV, where its cross-section for each volume is 6.0 μm² per μm³ and ε is 0.78 + 18i for the polarisation that absorbs most. By 5 eV that cross-section has risen further, to 115. The sphere's plasmon needs ε₁ near −3.5 and a small ε₂.", "From 0.3 eV, the lowest energy that is looked at, to 1.28 eV, ε₁ is negative for one polarisation and positive for another, and that is the widest of several such stretches. But to count as hyperbolic it has to be larger in size than ε₂ in both, and no such range is 0.05 eV wide. Within that stretch it comes nearest at 0.92 eV, where ε is −17 + 25i across c and 21 + 31i along c."]}, "run_times": {"this_property": ["r²SCAN single point with independent-particle optics (10 atoms, 256 k-points, 128-point k-mesh for the optics, 131 bands, k·p interpolation between the k-points): 75 s on 4 vCPUs (AMD EPYC)."]}}